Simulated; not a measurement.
{"formula": "K3Ag3Sb2", "space_group": "R-3m", "property": "relaxed structure and formation energy", "method": {"name": "r²SCAN+rVV10", "program": "dft"}, "notes": ["A learned potential took the relaxation's first steps, and DFT finished it. No distortion of lower symmetry was looked for, except any that an order of spins or orbitals brings, so the crystal may be unstable against one.", "The values with spin–orbit coupling rest on a further run, with no atom moved. All the others leave it out.", "The hull is built from a list of measured and predicted phases of these elements, in the same method. Most of those were relaxed by a learned potential and then loosely by DFT, which in a few left the potential's cell as it was.", "In our tests the cohesive energies of 22 transition metals missed by 0.4 eV per atom on average, and a compound carries its elements' errors in proportion.", "A label such as K1 counts that element's sites, in the structure's order.", "The formation energy is relative to bcc K, fcc Ag and rhombohedral Sb.", "Our list of phases has no other structure of this formula, so none was compared.", "The gap in r²SCAN+rVV10 is typically 20 to 30% too narrow, by our tests.", "With spin–orbit coupling a gap in r²SCAN+rVV10 is usually too narrow, so it needn't be nearer the real one than the gap without."], "values": {"formation_energy_eV_per_atom": -0.398, "energy_above_hull_meV_per_atom": 0, "cohesive_energy_eV_per_atom": 2.63, "band_gap_eV": 1.35, "gap_is_direct": true, "least_direct_gap_eV": 1.35, "density_g_per_cm3": 4.72, "volume_Å3_per_atom": 30.1, "magnetic_order": "none", "formation_energy_with_spin_orbit_eV_per_atom": -0.397, "band_gap_with_spin_orbit_eV": 1.23, "least_direct_gap_with_spin_orbit_eV": 1.23, "dimensions_of_bonding": 3, "is_polar": false, "nearest_neighbours_Å": {"Ag–Sb": 2.72, "K–Sb": 3.5}, "neighbours": {"K1": "6 Sb at 3.89 Å, 6 K at 3.95 Å and 6 Ag at 4.15 Å", "K2": "4 Sb (1 at 3.50 and 3 at 3.51 Å), 6 Ag at 3.61 Å and 4 K (1 at 3.91 and 3 at 3.95 Å)", "Ag": "2 Sb at 2.72 Å (180° apart), 4 Ag at 3.04 Å and 6 K (4 at 3.61 and 2 at 4.15 Å)", "Sb": "3 Ag at 2.72 Å and 7 K (1 at 3.50, 3 at 3.51 and 3 at 3.89 Å)"}, "lowest_mixture_of_other_formulas": [{"formula": "K2AgSb", "space_group": "Cmcm", "share_of_atoms": 0.5, "formation_energy_eV_per_atom": -0.481, "structure_is_from": "the Materials Project"}, {"formula": "KSb", "space_group": "P2_1/c", "share_of_atoms": 0.25, "formation_energy_eV_per_atom": -0.567, "structure_is_from": "the Materials Project"}, {"formula": "Ag", "share_of_atoms": 0.25}], "energy_above_that_mixture_meV_per_atom": -16}, "structure": {"cell": {"a": 6.077, "c": 22.589}, "sites": [["K", "3a", 0, 0, 0], ["K", "6c", 0, 0, 0.4135], ["Ag", "9d", 0.5, 0, 0.5], ["Sb", "6c", 0, 0, 0.2585]], "relaxed_in": "r²SCAN+rVV10", "before_relaxation": {"source": "a calculated one, made by putting other elements into a structure from the Materials Project or the Crystallography Open Database and relaxing it with the learned potential PET-OMat", "space_group": "R-3m", "cell": {"a": 6.295, "c": 22.635}, "sites": [["K", "3a", 0, 0, 0], ["K", "6c", 0, 0, 0.4131], ["Ag", "9d", 0.5, 0, 0.5], ["Sb", "6c", 0, 0, 0.2572]]}}, "notes_on_the_results": {"notes": ["The relaxed crystal is itself among the listed phases, one built by analogy with a form of K₃Au₃Sb₂.", "No moments survive from a start with parallel spins.", "The band gap is direct, at the zone-boundary point k = (0, 0, 1.5). Here k is in the reciprocal axes of the conventional cell."], "on_the_method": {"known_error": "On compounds with a large volume per atom in our tests, it missed measured formation enthalpies by 0.06 eV per atom and volumes by 1.7% on average. Its competing phases and elements may have used any of our builds. Put on one zero, their energies agreed within 0.13 meV per atom in nine of ten, but about one magnetic run in fifty ended in another state."}}, "run_times": {"relaxation_and_ground_state": ["r²SCAN+rVV10 single point, 3 runs (8 atoms): from 7 s (25 k-points) to 18 s (196 k-points) on 4 vCPUs (Intel Xeon), summing to 38 s.", "r²SCAN+rVV10 relaxation (8 atoms, 49 k-points, 5 steps): 13 s on 4 vCPUs (Intel Xeon).", "r²SCAN+rVV10 single point with band energies, 2 runs (8 atoms, 49 k-points): 12 s (bands at 12 k-points) and 16 s (bands at 48 k-points) on 4 vCPUs (Intel Xeon).", "r²SCAN+rVV10+SOC single point with band energies, 2 runs (8 atoms, 25 k-points): 8 s (bands at 9 k-points) and 9 s (with a search for the band edges over many further k-points) on 16 vCPUs (Intel Xeon).", "Together these used 9.8 vCPU-minutes."]}}